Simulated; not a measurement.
{"formula": "Eu2RuH6", "space_group": "Fm-3m", "property": "Bader charges", "method": {"name": "r²SCAN, with Bader's analysis of the density", "program": "our DFT code", "known_error": "In our tests on over 100 crystals, our DFT code's and VASP's mean charges of an element differed by 0.01 e in the median, and by about 0.3 e at most, in perchlorates, where our DFT code's match a calculation with all the electrons."}, "notes": ["A Bader charge is not an oxidation state: in a salt it's usually smaller, and in an alloy it also counts how the atoms share the space.", "Our own script averages the atoms' charges, and gives any maximum of the density on a bond between two like atoms of a non-metal or metalloid to those atoms.", "The remaining notes are on the crystal's structure and ground state.", "r²SCAN can make the volume of a compound of divalent Eu 5% too small.", "r²SCAN puts europium's filled 4f states too high, so the real gap may be much wider than r²SCAN's.", "r²SCAN can choose the wrong magnetic order, or give one to a crystal that really has none."], "values": {"mean_charges_e": {"Eu": 1.46, "Ru": 0.05, "H": -0.49}, "mean_basin_volumes_Å3": {"Eu": 19.4, "Ru": 16.3, "H": 8.2}}, "structure": {"cell": {"a": 7.469}, "sites": [["Eu", "8c", 0.25, 0.25, 0.25], ["Ru", "4a", 0, 0, 0], ["H", "24e", 0.2303, 0, 0]], "relaxed_in": "r²SCAN", "starting_structure": "a calculated one from the Materials Project"}, "ground_state": {"method": "r²SCAN", "program": "our DFT code", "energy_above_hull_meV_per_atom": 0, "magnetic_order": "ferromagnetic"}, "run_times": {"this_property": ["Our DFT code, r²SCAN single point with Bader charges (9 atoms, 8×8×8 k-mesh, spin-polarised): 16 s on 4 vCPUs (AMD EPYC)."]}}